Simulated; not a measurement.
{"formula": "LaTa3O9", "space_group": "C2/m", "property": "point defect", "of": {"defect": "interstitial H"}, "method": {"name": "DD-RSH-CAM supercell at one k-point, with the atoms held where r²SCAN left them after a search in PBEsol, and corrected for its size", "program": "VASP 6.6.1, with our DFT code for the band gap and the permittivities, and pydefect 0.10.1 for the correction", "known_error": "Hydrogen's levels were 0.13 eV from measured ones on average in eight semiconductors, though in wide gaps it came out deep where a shallow state is also seen."}, "notes": ["Charges from +1 to −1 were calculated, in a supercell of 78 atoms whose images lie 9.7 Å apart. There, at one mean-value k-point, away from Γ, VASP relaxed eleven defect structures with PBEsol, and then, with r²SCAN, the best at each charge that the defect held. A relaxation stops, often at its first step in the second functional, once it is predicted to gain under 4 meV more in the first or 8 meV in the second, and that gain is counted. One that runs out of steps may have up to 50 meV left. The size correction (after Kumagai and Oba) uses a static permittivity of 58 to 131 by axis.", "Only its likeliest places were calculated, so a lower one may have been missed. Only the nearest neighbours are listed, so longer bonds may be left out.", "A shallow level's depth isn't the hybrid's own, since the model takes its mass and permittivity from the study in r²SCAN.", "The remaining notes are on the crystal's structure and ground state.", "The gap in r²SCAN is typically 20 to 30% too narrow, by our tests."], "caution": "Some of these results are doubtful; see the notes after them.", "values": {"host_band_gap_eV": 4.93, "stable_charges": [1, 0], "transition_levels": [{"charges": "+1/0", "above_valence_band_eV": 4.93, "below_conduction_band_eV": 0.0, "kind": "shallow donor"}]}, "structure": {"cell": {"a": 16.651, "b": 5.541, "c": 9.689, "beta": 125.02}, "sites": [["La", "4i", 0.1681, 0, 0.0008], ["Ta", "4i", 0.0846, 0, 0.2518], ["Ta", "4i", 0.2473, 0, 0.734], ["Ta", "4i", 0.424, 0, 0.26], ["O", "2a", 0, 0, 0], ["O", "2d", 0, 0.5, 0.5], ["O", "4i", 0.1656, 0, 0.4963], ["O", "4i", 0.3248, 0, 0.0004], ["O", "8j", 0.0091, 0.2406, 0.7673], ["O", "8j", 0.165, 0.2412, 0.233], ["O", "8j", 0.1734, 0.2495, 0.7703]], "relaxed_in": "r²SCAN", "starting_structure": "a calculated one from the Materials Project"}, "ground_state": {"method": "r²SCAN", "program": "our DFT code", "energy_above_hull_meV_per_atom": 16, "magnetic_order": "none"}, "notes_on_the_results": {"notes": ["VASP then ran DD-RSH-CAM on four of the defect's structures and on the perfect cell, with the atoms held. Those are the states that were stable in r²SCAN or might become so, and the hybrid hasn't tested any other charge. The valence-band top is the perfect cell's highest level, moved by r²SCAN's step from its k-point to the true top, and the gap of 4.9 eV is DD-RSH-CAM's by our DFT code. These values leave out spin–orbit coupling, which narrows the ground state's gap by 0.05 eV. DD-RSH-CAM's share of exact exchange falls from 100% at short range to 21% at long range, which is the inverse of the crystal's electronic permittivity, and is half way between at 0.4 Å. Where a band edge is made of d levels whose shell isn't full, DD-RSH-CAM's gap can be far too wide: by 1 to 3 eV in the monoxides from MnO to NiO (Liu et al., 2020, J. Phys.: Condens. Matter 32, 015502). In our tests it is 0.7 eV too wide in TiO₂, whose shell is empty, and in LiCoO₂, whose cobalt has no moment, it is 6.5 eV where HSE06 gives 4.2.", "As the Fermi level rises through the gap, the defect's charge goes from +1 to 0. (+1/0) is shallow: no deeper state of its electron was found, and a hydrogen-like model with a calculated band mass of 0.51 free-electron masses binds it by under 0.01 eV. No negative state was found to be stable in the gap (though the crossing (+1/−1) lies only 0.05 eV inside the conduction band).", "Counting from the valence-band top, the study from r²SCAN's energies, in HSE06's gap of 3.8 eV, has (+1/0) shallow, under 0.01 eV from the conduction-band bottom by a hydrogen-like model.", "At a charge of +1, it has 1 O at 0.97 Å.", "These further numbers aren't settled. Another state at a charge of 0 isn't counted, since some of the charge is in a band. If it is counted, then by DD-RSH-CAM's own states, at +1, 0 and −1, (+1/0) lies 0.13 eV below the conduction-band bottom. The energy of so spread an electron depends on the cell. At its one k-point, the perfect crystal's lowest empty level lies 0.24 eV above the conduction-band bottom, and the electron gains up to 0.36 eV by exchange with itself.", "The remaining notes are on the crystal's structure and ground state.", "The crystal lies 16 meV per atom above another structure of this formula, one built by analogy with a form of PrTa₃O₉, in space group P2_1/m.", "Another structure of this formula, a measured one (COD 1540895) in space group Pnma, lies 12 meV per atom below the crystal."]}, "run_times": {"this_property": ["Our DFT code, r²SCAN DFPT permittivity and Born charges with their ground state (26 atoms, 36 k-points, further k-points of its own for the field's response): 63 s on 16 vCPUs (AMD EPYC).", "Our DFT code, RPA@r²SCAN dielectric matrix at one q-point with its ground state (26 atoms, 3 k-points, 1,527 empty bands, 150 eV screening cutoff): 52 s on 16 vCPUs (AMD EPYC).", "Our DFT code, DD-RSH-CAM single point (26 atoms, 36 k-points): 3.9 min on 16 vCPUs (AMD EPYC).", "Our DFT code, DD-RSH-CAM's screened stand-in single point with band energies (26 atoms, 36 k-points, bands at 4 k-points): 5.2 min on 16 vCPUs (AMD EPYC).", "Our DFT code, r²SCAN single point (26 atoms, 36 k-points): 16 s on 4 vCPUs (AMD EPYC).", "Our DFT code, HSE06 single point with band energies (26 atoms, 36 k-points, bands at 4 k-points): 4.8 min on 16 vCPUs (AMD EPYC).", "Our DFT code, r²SCAN single point with band energies (26 atoms, 72 k-points, bands at 4 k-points): 10 s on 16 vCPUs (AMD EPYC).", "Our DFT code, r²SCAN DFPT Γ-point phonons, permittivity and Born charges with their ground state (26 atoms, 36 k-points, further k-points of its own for the field's response): 1.9 min on 16 vCPUs (AMD EPYC).", "Our DFT code, r²SCAN DFPT Γ-point phonons with their ground state (26 atoms, 108 k-points): 2.4 min on 16 vCPUs (AMD EPYC).", "pydefect, finite-size charge corrections, 14 runs: 2 s each on 4 vCPUs, summing to 28 s.", "Its runs, timed or not, include those on the perfect crystal, and the semilocal search for the defect's structures."]}}